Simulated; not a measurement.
{"formula": "MgPd3Au12", "space_group": "P4/mmm", "property": "Bader charges", "method": {"name": "r²SCAN, with Bader's analysis of the density", "program": "our DFT code", "known_error": "In our tests on over 100 crystals, our DFT code's and VASP's mean charges of an element differed by 0.01 e in the median, and by about 0.3 e at most, in perchlorates, where our DFT code's match a calculation with all the electrons."}, "notes": ["Sites are numbered by element in the order of the structure's list, and are given only where an element's atoms differ by 0.05 e or more.", "A Bader charge is not an oxidation state: in a salt it's usually smaller, and in an alloy it also counts how the atoms share the space.", "Our own script averages the atoms' charges, and gives any maximum of the density on a bond between two like atoms of a non-metal or metalloid to those atoms.", "Electrons between the atoms, as in an electride, count as an atom's unless the density has a maximum there.", "The values leave out spin–orbit coupling."], "structure": {"cell": {"a": 4.085, "c": 16.238}, "sites": [["Mg", "1a", 0, 0, 0], ["Pd", "1b", 0, 0, 0.5], ["Pd", "2g", 0, 0, 0.2514], ["Au", "1c", 0.5, 0.5, 0], ["Au", "1d", 0.5, 0.5, 0.5], ["Au", "2h", 0.5, 0.5, 0.2511], ["Au", "4i", 0, 0.5, 0.1259], ["Au", "4i", 0, 0.5, 0.3757]], "relaxed_in": "r²SCAN", "starting_structure": "a calculated one from the Alexandria database"}, "values": {"mean_charges_e": {"Mg": 1.65, "Pd": 0.07, "Au": -0.16}, "charges_of_unlike_sites_e": {"Au1": -0.5, "Au2": -0.03, "Au3": -0.04, "Au4": -0.28, "Au5": -0.03}, "mean_basin_volumes_Å3": {"Mg": 5.5, "Pd": 15.4, "Au": 18.3}}, "ground_state": {"method": "r²SCAN", "program": "our DFT code", "energy_above_hull_meV_per_atom": 16, "magnetic_order": "none"}, "run_times": {"this_property": ["Our DFT code, r²SCAN single point with Bader charges (16 atoms, 768 k-points): 22 s on 16 vCPUs (AMD EPYC)."]}}